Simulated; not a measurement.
{"formula": "CaV2O6", "space_group": "C2/m", "property": "relaxed structure and ground state", "method": {"name": "BEEF-vdW", "program": "VASP 6.6.1", "in_general": "The crystal is relaxed with density functional theory in VASP, a plane-wave PAW code, using BEEF-vdW, a nonlocal van der Waals functional that was trained on molecules, solids and surfaces, with spin. DFT starts from a learned potential's guess (PET-MAD or PET-OMat) where that lies near the starting structure, and from the starting structure too where the guess goes far. A few collinear magnetic orders are tried wherever a moment survives, and the relaxation keeps the starting symmetry unless such an order lowers it. All this is at 0 K, for perfectly ordered crystals, without zero-point energy, spin–orbit coupling or a Hubbard U. VASP gives the energies, forces and stresses, and our own optimiser moves the atoms and the cell, with the stress corrected for the finite cutoff."}, "structure": {"cell": {"a": 10.496, "b": 3.675, "c": 7.266, "beta": 102.53}, "sites": [["Ca", "2a", 0, 0, 0], ["V", "4i", 0.2423, 0, 0.6732], ["O", "4i", 0.1038, 0, 0.7418], ["O", "4i", 0.2425, 0, 0.3967], ["O", "4i", 0.3668, 0, 0.8653]], "relaxed_in": "BEEF-vdW", "starting_structure": "a calculated one from the Materials Project", "before_relaxation": {"space_group": "C2/m", "cell": {"a": 10.053, "b": 3.643, "c": 7.138, "beta": 104.05}, "sites": [["Ca", "2a", 0, 0, 0], ["V", "4i", 0.2327, 0, 0.6695], ["O", "4i", 0.0832, 0, 0.723], ["O", "4i", 0.2498, 0, 0.3978], ["O", "4i", 0.3567, 0, 0.8769]]}}, "values": {"volume_Å3_per_atom": 15.2, "density_g_per_cm3": 2.89, "formation_energy_eV_per_atom": -2.646, "band_gap_eV": 2.73, "least_direct_gap_eV": 2.79, "magnetic_order": "none"}, "notes_on_the_results": {"notes": ["Relaxed CaV₂O₆: space group C2/m, 9 atoms in the primitive cell, 15.20 Å³ per atom, 2.89 g/cm³", "Neighbours: Ca has 6 O (2 at 2.36 and 4 at 2.39 Å) [CaO₆ octahedron, angles 79 to 101°]. V has 5 O (2 at 1.64 to 1.69 and 3 at 1.92 to 2.01 Å, the nearest two 109° apart). O1 has 1 V at 1.64 Å and 1 Ca at 2.36 Å. O2 has 3 V (2 at 1.92 and 1 at 2.01 Å). O3 has 1 V at 1.69 Å and 2 Ca at 2.39 Å. The shortest V–V distance is 3.15 Å, Ca–Ca 3.68 Å and Ca–V 3.68 Å.", "DFT ends in this structure both from the starting structure and from a learned potential's guess.", "Formation energy: −2.646 eV per atom, from fcc Ca (space group Fm-3m), bcc V (space group Im-3m) and O₂ molecules.", "Magnetism: no moments survive from a start with parallel spins.", "Band gap (BEEF-vdW): 2.73 eV, indirect, from the zone-boundary point k = (1, 0, 0) to the zone-boundary point k = (0.5, 0.5, 0). The least direct gap is 2.79 eV, at the zone-boundary point k = (1, 0, 0). Here k is in the reciprocal axes of the conventional cell."]}, "run_times": {"this_calculation": ["VASP, BEEF-vdW single point, 3 runs (9 atoms): from 39 s (45 k-points, spin-polarised, light settings) to 87 s (162 k-points) on 16 vCPUs, summing to 3.0 min.", "The learned potential PET-OMat, finite-difference Hessian to precondition DFT's relaxation, 2 runs (9 atoms): 9 s each on 4 vCPUs.", "VASP, BEEF-vdW relaxation, 2 runs (9 atoms): 2.7 min (36 k-points, 6 steps) and 2.9 min (30 k-points, 5 steps) on 16 vCPUs (AMD EPYC).", "VASP, BEEF-vdW single point with band energies (9 atoms, 72 k-points, bands at 170 k-points): 1.7 min on 16 vCPUs (AMD EPYC).", "Together these used 2.8 vCPU-hours."]}}